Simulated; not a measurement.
{"formula": "BaAs3", "space_group": "C2/m", "property": "relaxed structure and formation energy", "method": {"name": "r²SCAN+rVV10", "program": "dft", "known_error": "On compounds with a large volume per atom in our tests, it missed measured formation enthalpies by 0.06 eV per atom and volumes by 1.7% on average."}, "notes": ["A learned potential took the relaxation's first steps, and DFT finished it. No distortion of lower symmetry was looked for, except any that an order of spins or orbitals brings, so the crystal may be unstable against one.", "The hull is built from a list of measured and predicted phases of these elements, in the same method. Most of those were relaxed by a learned potential and then loosely by DFT, which in a few left the potential's cell as it was.", "A label such as As1 counts that element's sites, in the structure's order.", "The formation energy is relative to bcc Ba and grey As."], "caution": "Some of these results are doubtful; see the notes after them.", "values": {"formation_energy_eV_per_atom": -0.795, "energy_above_hull_meV_per_atom": 0, "cohesive_energy_eV_per_atom": 3.65, "band_gap_eV": 0.0, "states_at_fermi_level_per_eV_per_atom": 0.06, "unenhanced_sommerfeld_coefficient_mJ_per_K2_per_mol_of_atoms": 0.14, "density_g_per_cm3": 5.48, "volume_Å3_per_atom": 27.44, "magnetic_order": "none", "dimensions_of_bonding": 3, "is_polar": false, "nearest_neighbours_Å": {"As–As": 2.45, "Ba–As": 3.26}, "neighbours": {"Ba": "9 As at 3.26 to 3.56 Å [1 more As at 3.77 Å]", "As1": "3 As (2 at 2.45 and 1 at 2.49 Å) and 1 Ba at 3.48 Å", "As2": "2 As at 2.45 and 2.46 Å (105° apart) and 4 Ba at 3.26 to 3.56 Å"}, "lowest_mixture_of_other_formulas": [{"formula": "Ba3As14", "space_group": "P2_1/c", "share_of_atoms": 0.531, "formation_energy_eV_per_atom": -0.571, "structure_is_from": "the Materials Project"}, {"formula": "BaAs2", "space_group": "Pc", "share_of_atoms": 0.469, "formation_energy_eV_per_atom": -0.992, "structure_is_from": "the Materials Project"}], "energy_above_that_mixture_meV_per_atom": -26}, "structure": {"cell": {"a": 10.165, "b": 7.787, "c": 6.044, "beta": 113.41}, "sites": [["Ba", "4i", 0.1633, 0, 0.3372], ["As", "4i", 0.4953, 0, 0.2028], ["As", "8j", 0.1391, 0.235, 0.8171]], "relaxed_in": "r²SCAN+rVV10", "before_relaxation": {"source": "a calculated one from the Materials Project", "space_group": "C2/m", "cell": {"a": 10.246, "b": 7.85, "c": 6.123, "beta": 113.32}, "sites": [["Ba", "4i", 0.164, 0, 0.3383], ["As", "4i", 0.4939, 0, 0.2002], ["As", "8j", 0.1394, 0.2361, 0.819]]}}, "notes_on_the_results": {"notes": ["The states at the Fermi level are averaged over about 0.1 eV. Its bands overlap so little that this average may be what gives it most of them, so they and the Sommerfeld coefficient are only rough.", "Learned potentials relaxed some other structures of this formula and put them higher, and DFT didn't calculate them, so one may still be lower. The nearest is in space group P2_1/c, and is estimated to lie about 35 meV per atom higher.", "The relaxed crystal is itself among the listed phases, one from the Materials Project, and the Materials Project or the COD lists a sample in its space group.", "No moments survive from a start with parallel spins.", "It has no gap, as the valence and conduction bands overlap, by at least 0.20 eV.", "Its bands, in r²SCAN+rVV10, touch or overlap only slightly, and that functional can close a real gap."]}, "run_times": {"relaxation_and_ground_state": ["r²SCAN+rVV10 single point, 2 runs (8 atoms): 7 s (150 k-points, light settings) and 17 s (45 k-points, spin-polarised) on 4 vCPUs (AMD EPYC).", "r²SCAN+rVV10 single point, 2 runs (8 atoms): 9 s (384 k-points) and 14 s (150 k-points, spin-polarised, light settings) on 16 vCPUs.", "r²SCAN+rVV10 relaxation (8 atoms, 175 k-points, 5 steps): 43 s on 16 vCPUs (AMD EPYC).", "r²SCAN+rVV10 single point with band energies, 2 runs (8 atoms, 196 k-points): 11 s (bands at 38 k-points) and 17 s (bands at 303 k-points) on 16 vCPUs.", "Together these used 27 vCPU-minutes."]}}